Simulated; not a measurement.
{"formula": "TaCo2B2", "space_group": "I4/mmm", "property": "orbital make-up of the electronic states", "method": {"name": "r²SCAN, with Löwdin's projections of the states", "program": "our DFT code", "known_error": "In our tests on 61 crystals, our DFT code and VASP agreed within 0.05 eV on a centre and 1 point on a share nine times in ten, but another choice of orbitals often changes a share by 10 to 60% of itself, and typically moves a centre by 0.1 eV, or by 0.3 for an early metal's d and 0.7 for a metal's p."}, "notes": ["Our DFT code projects the states on free atoms' orbitals, made orthogonal by Löwdin's method, and our own script averages over energy, so counts and shares are approximate.", "A shell's centre is the mean energy of the middle 80% of its filled states, over all its element's atoms, and its marks are the means around their 10% and 90% points. Its count includes its share of the bonds, so a formally empty shell has one too.", "Energies are from the Fermi level, and states are counted down to −12 eV, or −17 for Ta 5d and B 2p. A shell may have gaps between its marks, so its centre is a mean and needn't be a level. Weight in a distant band can pull a mark far out, and the centre too.", "Densities of states are of both spins, and are converged to about 5%, except beside narrow peaks and in dips. Those at the Fermi level are averaged over about 0.1 eV, so beside a steep edge they take in its tail.", "The rest of the states lies in shells that aren't named, such as most elements' outer s, or in no orbital, as between the atoms. Most metals' empty p shells aren't projected on, so their neighbours' counts and shares take in part of that weight.", "These states are calculated without spin–orbit coupling, which would split Ta 5d.", "The remaining notes are on the crystal's structure and ground state.", "r²SCAN puts the magnetic metals Cr, Fe and Co too low in energy beside many of their compounds, so one that has been made can seem unstable, most of all where that element is among its competing phases."], "values": {"filled_shells": {"Ta 5d": {"electrons_per_atom": 3.8, "centre_eV": -3.73, "lower_mark_eV": -8.2, "upper_mark_eV": -0.8}, "Co 3d": {"electrons_per_atom": 7.8, "centre_eV": -2.38, "lower_mark_eV": -5.0, "upper_mark_eV": -0.6}, "B 2p": {"electrons_per_atom": 2.7, "centre_eV": -4.58, "lower_mark_eV": -8.0, "upper_mark_eV": -1.6}}, "states_at_the_fermi_level_per_eV_per_atom": 0.49, "mean_states_per_eV_per_atom_in_ranges_from_the_fermi_level": {"−1.5 to 0 eV": 0.94, "−0.3 to 0 eV": 0.6, "0 to 0.3 eV": 0.41, "0 to 1.5 eV": 0.5}, "shares_at_the_fermi_level_percent": {"Co 3d": 60, "Ta 5d": 25, "B 2p": 10, "the rest": 5}, "states_at_the_fermi_level_per_eV_per_atom_of_its_element": {"Ta 5d": 0.61, "Co 3d": 0.73, "B 2p": 0.13}}, "structure": {"cell": {"a": 3.354, "c": 8.42}, "sites": [["Ta", "2a", 0, 0, 0], ["Co", "4d", 0, 0.5, 0.25], ["B", "4e", 0, 0, 0.3911]], "relaxed_in": "r²SCAN", "starting_structure": "a calculated one, made by putting other elements into a structure from the Materials Project or the Crystallography Open Database and relaxing it with the learned potential PET-OMat"}, "ground_state": {"method": "r²SCAN", "program": "our DFT code", "energy_above_hull_meV_per_atom": 4, "magnetic_order": "none"}, "notes_on_the_results": {"notes": ["Within 1.5 eV of the Fermi level the density of states, per eV and atom and averaged over about 0.1 eV, is highest (1.31) at −0.90 eV. It stays above half of that from −1.58 to −0.53 eV, which reaches beyond those 1.5 eV. Within 1.5 eV of the Fermi level it is lowest (0.36) at +0.55 eV."]}, "run_times": {"this_property": ["Our DFT code, r²SCAN single point with density of states (5 atoms, 11×11×11 k-mesh, 21×21×21 k-mesh for the density of states): 28 s on 4 vCPUs (AMD EPYC)."]}}